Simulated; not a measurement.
{"formula": "CuCr2Se4", "space_group": "Fd-3m", "property": "vacancy", "of": {"defect": "Se vacancy", "charge": 0}, "method": {"name": "r²SCAN supercell, relaxed in a fixed cell", "program": "dft", "known_error": "In 25 pure metals the vacancy's energy was 0.3 eV from the measured one on average and up to 1.1 eV off; no alloy or metallic compound was checked, and of magnetic compounds only two oxides, whose O vacancies were 0.3 and 0.9 eV too high."}, "notes": ["It is in a ferromagnetic supercell of 56 atoms that repeats every 10.4 Å.", "In the compound the chemical potential of Se is at most its element's, and wherever it is lower, the vacancy costs less by as much.", "The remaining notes are on the crystal's structure and ground state.", "Without a U, r²SCAN can turn an insulating sulfide or selenide with moments into a metal, as r²SCAN did GaV₄S₈ in our tests, though most such metals had no gap in HSE06 either.", "r²SCAN can give a metal moments that are too large, or that the real one lacks, and can choose the wrong order."], "values": {"formation_energy_with_its_atom_put_in_its_element_eV": 2.14, "the_same_with_no_atom_moved_eV": 2.65, "element_as": "trigonal Se (space group P3_121)", "change_of_net_moment_muB": 0.9}, "structure": {"origin_choice": 2, "cell": {"a": 10.375}, "sites": [["Cu", "8a", 0.125, 0.125, 0.125], ["Cr", "16d", 0.5, 0.5, 0.5], ["Se", "32e", 0.2571, 0.2571, 0.2571]], "relaxed_in": "r²SCAN", "starting_structure": "a measured one from the Crystallography Open Database"}, "ground_state": {"method": "r²SCAN", "program": "dft", "energy_above_hull_meV_per_atom": 0, "magnetic_order": "ferromagnetic"}, "notes_on_the_results": {"notes": ["Relaxing moves the nearest atoms: 1 Cu by 0.51 Å outwards; 3 Cr by 0.20 Å outwards.", "A learned potential (PET-OMat) gave DFT its first guess, and found no other low minimum by pushing the atoms around this vacancy. From the undistorted crystal, DFT reached the same energy."]}, "run_times": {"this_property": ["The learned potential PET-OMat, relaxations of a supercell with a vacancy (55 atoms, 1 defect position): 26 s on 16 vCPUs (Intel Xeon).", "r²SCAN relaxation in a fixed cell, 3 runs (3×3×3 k-mesh, spin-polarised): from 92 s (55 atoms, 4 steps) to 2.4 min (55 atoms, 5 steps) on 16 vCPUs (AMD EPYC), summing to 5.7 min.", "r²SCAN single point, 3 runs (spin-polarised): from 12 s (14 atoms, 8×8×8 k-mesh) to 3.6 min (55 atoms, 128 k-points) on 16 vCPUs (AMD EPYC), summing to 5.0 min.", "r²SCAN single point (14 atoms, 108 k-points, spin-polarised): 18 s on 4 vCPUs (AMD EPYC).", "Together these used 3.0 vCPU-hours.", "Its runs, timed or not, include those on the perfect crystal, but not any shared ones behind its element's energy."]}}